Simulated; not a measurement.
{"material": "Hf0.5Zr0.5O2 with Gd on 12.5% of the cation sites, Ti on 6.25% of the cation sites and compensating vacancies on 3.12% of the O sites, stress-free", "series": ["Hf0.5Zr0.5O2 with 4 X on cation sites, 2 Ti on cation sites and 2 anion vacancies, in a cell of 32 formula units, stress-free: the element X changes", "Hf0.5Zr0.5O2 with 4 Gd on cation sites, 2 X on cation sites and 2 anion vacancies, in a cell of 32 formula units, stress-free: the element X changes", "Hf0.5Zr0.5O2 with 2n Gd on cation sites, n Ti on cation sites and n anion vacancies, in a cell of 32 formula units, stress-free: the number n changes", "Fluorite oxides with 4 Gd on cation sites, 2 Ti on cation sites and 2 anion vacancies, in a cell of 32 formula units, stress-free: the host changes"], "method": "Plane-wave PAW DFT in our DFT code, with static nuclei, in a neutral periodic cell of 32 formula units, Hf13Zr13Gd4Ti2O62. Structures were searched with the learned potential PET-MAD, which also proposed the steps, and relaxed on r²SCAN+rVV10's forces at the k-point (¼, ¼, ¼). Values in r²SCAN, PBEsol and LDA are each relaxed again in that functional, on its own lattice, and HSE06's are single points on the r²SCAN+rVV10 structures. Energies, gaps and charges are taken on four k-points that include Γ, after a search for lower electronic states, which also tries spin in the main method, and in the others if the gap is narrow. A gap is between the last filled and the first empty level there, a defect's included. The smooth cutoff is centred at 570 eV, or 510 eV in HSE06. The cell's edges are free and its angles held, but for the monoclinic phase's own. The polar phase's long axis is a, its polar and spacer layers alternate along b, and its polar axis is c. Space groups are those of the pure oxides. Each phase was tested for a plateau by relaxing its atoms further, towards 0.001 eV/Å, and then its cell if they moved, and any fall of over 0.5 meV per formula unit was kept. The cations are in one fixed quasi-random arrangement. The 4f shell of Gd is held in the core. Coordinations are Hoppe's effective ones, with their weighted bond lengths. PET-MAD tried each compensating vacancy or guest anion on each site in turn, separately in each stress-free phase. With several such vacancies that reaches only a few of their arrangements, so a phase's lowest one may lie several to tens of meV per formula unit under the one that is given. The search for the tetragonal phase leans against forms in which Hf and Zr lose their eighth bond, and of two searches for a sevenfold phase, one that keeps it whole is preferred to one that half collapses. Two cells' levels are lined up by the mean electrostatic potential at their O atoms. There is no vibrational, surface or interface energy.", "known_errors": ["The checks against measurements give mean differences, for r²SCAN+rVV10 unless another method is named. Our marks were set beforehand. A value's is in brackets, and changes between compositions or stresses have to be within 50% of their size, with 80% going the right way.", "The polar phase's lattice constants, against measured ones of HfO2 with Ce, Y or Zr and of ZrO2: 0.6% off on 16 values (mark 1%). This met our marks.", "The HSE06 gap, against a film of Hf0.5Zr0.5O2: 6% too high on 1 value (mark 10%). This met our marks.", "The tetragonal phase's energy over the monoclinic's at 0 K, against the heats of that change in hot HfO2 and ZrO2: 28% too high on 2 values (mark 30%); the change is 98% off. This missed our marks.", "Whether the dopants with which one lab found a high remanent polarisation (Y, La, Sr, Ba, Nd, Sm and Er) favour polar over monoclinic HfO2, at 6.25%, more than those with a low one (Al, Ga, In, Mg, Co and Ni): 42 of 42 pairs go the right way. This met our marks. The order within either group wasn't tested.", "Which way HfO2's phases move with more Y, Sr, Ba, Mg or Ce, against experiment: 5 of 6 go the right way. This met our marks. The wrong one is Mg's.", "Other dopants weren't checked, nor the effects of vacancies or strain.", "VASP's r²SCAN+rVV10 differs by 6% on 23 energies (of 36 meV per formula unit on average).", "In undoped crystals, on 33 energies (of 47 meV per formula unit on average), the differences from the RPA are 6% for r²SCAN+rVV10, 33% for r²SCAN, 13% for PBEsol, 35% for LDA and 50% for HSE06.", "A doped cell's stress-free phases are searched twice, the second time harder. So a lower form may remain.", "Another quasi-random arrangement of the dopants changed 84 energies between phases by 24% on average, and 28 meV per formula unit at most."], "doubts": ["Some of these results are doubtful; see the notes after them."], "energy_over_the_polar_phase_meV_per_formula_unit": {"monoclinic (P2₁/c)": {"r²SCAN+rVV10": -8.7, "r²SCAN": -25.1, "PBEsol": -25.2, "LDA": -9.8, "HSE06": -33.7, "methods_agree_on_the_sign": "yes"}, "antipolar orthorhombic (Pbca)": {"r²SCAN+rVV10": -3.5, "r²SCAN": -3.4, "PBEsol": -1.4, "LDA": 2.1, "HSE06": -2.0, "methods_agree_on_the_sign": "no"}, "tetragonal (P4₂/nmc)": {"r²SCAN+rVV10": -20.9, "r²SCAN": -20.5, "PBEsol": -21.5, "LDA": -28.4, "HSE06": -24.3, "methods_agree_on_the_sign": "yes"}}, "lowest_of_these": {"r²SCAN+rVV10": "tetragonal", "r²SCAN": "monoclinic", "PBEsol": "monoclinic", "LDA": "tetragonal", "HSE06": "monoclinic"}, "r²SCAN+rVV10_over_the_polar_phase_in_two_other_quasi_random_arrangements_searched_once_meV_per_formula_unit": [{"monoclinic": -4.8, "antipolar": 10.7, "tetragonal": -18.2}, {"monoclinic": -7.4, "antipolar": -14.5, "tetragonal": -45.0}], "changes": {"from": "Hf0.5Zr0.5O2, stress-free", "the monoclinic (P2₁/c) phase's energy over the polar phase's, in meV per formula unit": {"r²SCAN+rVV10": 30.2, "r²SCAN": 30.6, "PBEsol": 31.2, "LDA": 34.4, "HSE06": 31.9, "methods_agree_on_the_sign": "yes"}, "the antipolar orthorhombic (Pbca) phase's energy over the polar phase's, in meV per formula unit": {"r²SCAN+rVV10": 13.3, "r²SCAN": 9.6, "PBEsol": 12.6, "LDA": 18.0, "HSE06": 8.5, "methods_agree_on_the_sign": "yes"}, "the tetragonal (P4₂/nmc) phase's energy over the polar phase's, in meV per formula unit": {"r²SCAN+rVV10": -74.8, "r²SCAN": -76.9, "PBEsol": -72.0, "LDA": -67.6, "HSE06": -78.5, "methods_agree_on_the_sign": "yes"}, "the polar phase's gap, in eV": {"r²SCAN+rVV10": -1.2, "r²SCAN": -1.2, "PBEsol": -1.02, "LDA": -1.03, "HSE06": -1.14, "methods_agree_on_the_sign": "yes"}, "the polar phase's last filled and first empty levels, in eV": {"HSE06": [0.06, -1.08]}}, "phases": {"polar orthorhombic (Pca2₁)": {"search": "PET-MAD relaxed 187 starts, of which 174 kept this phase, and r²SCAN+rVV10 refined 18.", "r²SCAN+rVV10": {"a_b_c_A": [5.223, 5.099, 5.105], "volume_per_cation_site_A3": 33.99, "by_element": {"Gd": {"coordination": 7.0, "bond_A": 2.32, "bader_charge_e": 2.21}, "Hf": {"coordination": 6.6, "bond_A": 2.129, "bader_charge_e": 2.72}, "Zr": {"coordination": 6.5, "bond_A": 2.142, "bader_charge_e": 2.68}, "Ti": {"coordination": 5.4, "bond_A": 1.957, "bader_charge_e": 2.33}, "O": {"coordination": 3.3, "bond_A": 2.132, "bader_charge_e": -1.35}}, "mean_anion_shifts_from_fluorite_A": {"tetragonal_along_a": 0.268, "polar_along_c": 0.215, "antipolar_along_c": 0.2}, "rms_shift_from_the_pure_phase_A": 0.28}, "r²SCAN": {"a_b_c_A": [5.239, 5.111, 5.119]}, "PBEsol": {"a_b_c_A": [5.214, 5.091, 5.097]}, "LDA": {"a_b_c_A": [5.165, 5.053, 5.055]}, "gap_eV": {"r²SCAN+rVV10": 3.38, "r²SCAN": 3.38, "PBEsol": 3.01, "LDA": 3.02, "HSE06": 4.58}, "lowest_sites_found": [{"what": "anion vacancy", "bonded_sites": ["Ti", "Ti", "Zr"], "nearest_dopant_A": 2.0, "nearest_vacancy_A": 4.8}, {"what": "anion vacancy", "bonded_sites": ["Hf", "Hf", "Zr"], "nearest_dopant_A": 3.6, "nearest_vacancy_A": 4.8}]}, "monoclinic (P2₁/c)": {"search": "PET-MAD relaxed 171 starts, of which 170 kept this phase, and r²SCAN+rVV10 refined 18.", "r²SCAN+rVV10": {"a_b_c_A": [5.268, 5.156, 5.237], "angles_deg": [90.0, 90.0, 99.0], "volume_per_cation_site_A3": 35.12, "by_element": {"Gd": {"coordination": 6.4, "bond_A": 2.285, "bader_charge_e": 2.2}, "Hf": {"coordination": 6.5, "bond_A": 2.12, "bader_charge_e": 2.71}, "Zr": {"coordination": 6.6, "bond_A": 2.142, "bader_charge_e": 2.68}, "Ti": {"coordination": 5.3, "bond_A": 1.955, "bader_charge_e": 2.32}, "O": {"coordination": 3.3, "bond_A": 2.126, "bader_charge_e": -1.35}}}, "r²SCAN": {"a_b_c_A": [5.315, 5.185, 5.236], "angles_deg": [90.0, 90.0, 99.4]}, "PBEsol": {"a_b_c_A": [5.283, 5.163, 5.224], "angles_deg": [90.0, 90.0, 99.6]}, "LDA": {"a_b_c_A": [5.22, 5.114, 5.187], "angles_deg": [90.0, 90.0, 99.4]}, "gap_eV": {"r²SCAN+rVV10": 3.36, "r²SCAN": 3.32, "PBEsol": 2.96, "LDA": 2.97, "HSE06": 4.58}, "last_filled_and_first_empty_levels'_shifts_from_the_polar_phase_eV": {"HSE06": [0.0, 0.0]}, "lowest_sites_found": [{"what": "anion vacancy", "bonded_sites": ["Gd", "Hf", "Ti"], "nearest_dopant_A": 2.1, "nearest_vacancy_A": 2.6}, {"what": "anion vacancy", "bonded_sites": ["Gd", "Hf", "Ti"], "nearest_dopant_A": 2.1, "nearest_vacancy_A": 2.6}]}, "antipolar orthorhombic (Pbca)": {"search": "PET-MAD relaxed 171 starts, of which 171 kept this phase, and r²SCAN+rVV10 refined 15.", "r²SCAN+rVV10": {"a_b_c_A": [5.254, 5.06, 5.121], "volume_per_cation_site_A3": 34.03, "by_element": {"Gd": {"coordination": 6.6, "bond_A": 2.299, "bader_charge_e": 2.21}, "Hf": {"coordination": 6.7, "bond_A": 2.131, "bader_charge_e": 2.72}, "Zr": {"coordination": 6.5, "bond_A": 2.141, "bader_charge_e": 2.68}, "Ti": {"coordination": 5.2, "bond_A": 1.938, "bader_charge_e": 2.3}, "O": {"coordination": 3.3, "bond_A": 2.127, "bader_charge_e": -1.35}}}, "r²SCAN": {"a_b_c_A": [5.265, 5.074, 5.136]}, "PBEsol": {"a_b_c_A": [5.245, 5.054, 5.114]}, "LDA": {"a_b_c_A": [5.2, 5.014, 5.069]}, "gap_eV": {"r²SCAN+rVV10": 3.15, "r²SCAN": 3.15, "PBEsol": 2.78, "LDA": 2.77, "HSE06": 4.43}, "last_filled_and_first_empty_levels'_shifts_from_the_polar_phase_eV": {"HSE06": [-0.02, -0.17]}, "lowest_sites_found": [{"what": "anion vacancy", "bonded_sites": ["Ti", "Ti", "Zr"], "nearest_dopant_A": 2.0, "nearest_vacancy_A": 2.8}, {"what": "anion vacancy", "bonded_sites": ["Gd", "Hf", "Ti"], "nearest_dopant_A": 2.0, "nearest_vacancy_A": 2.8}]}, "tetragonal (P4₂/nmc)": {"search": "PET-MAD relaxed 171 starts, of which 170 kept this phase, and r²SCAN+rVV10 refined 18.", "r²SCAN+rVV10": {"a_b_c_A": [5.124, 5.187, 5.103], "volume_per_cation_site_A3": 33.9, "by_element": {"Gd": {"coordination": 7.4, "bond_A": 2.337, "bader_charge_e": 2.21}, "Hf": {"coordination": 6.8, "bond_A": 2.141, "bader_charge_e": 2.73}, "Zr": {"coordination": 6.5, "bond_A": 2.143, "bader_charge_e": 2.69}, "Ti": {"coordination": 4.6, "bond_A": 1.91, "bader_charge_e": 2.3}, "O": {"coordination": 3.3, "bond_A": 2.138, "bader_charge_e": -1.35}}, "rms_shift_from_the_pure_phase_A": 0.3, "share_of_Hf_and_Zr_with_eight_bonds_of_those_that_vacancies_allow": 0.67}, "r²SCAN": {"a_b_c_A": [5.137, 5.218, 5.118]}, "PBEsol": {"a_b_c_A": [5.114, 5.177, 5.096]}, "LDA": {"a_b_c_A": [5.072, 5.112, 5.052]}, "gap_eV": {"r²SCAN+rVV10": 3.81, "r²SCAN": 3.81, "PBEsol": 3.38, "LDA": 3.39, "HSE06": 5.06}, "last_filled_and_first_empty_levels'_shifts_from_the_polar_phase_eV": {"HSE06": [-0.1, 0.38]}, "lowest_sites_found": [{"what": "anion vacancy", "bonded_sites": ["Hf", "Ti", "Zr", "Zr"], "nearest_dopant_A": 2.1, "nearest_vacancy_A": 5.3}, {"what": "anion vacancy", "bonded_sites": ["Gd", "Hf", "Hf", "Hf"], "nearest_dopant_A": 2.1, "nearest_vacancy_A": 5.3}]}, "non-polar orthorhombic (Pbcn)": {"search": "PET-MAD relaxed 395 starts, of which 19 kept this phase, and r²SCAN+rVV10 refined 4.", "not_found": "In r²SCAN+rVV10 it relaxed to a structure nearer to the cubic phase. It ended 0.46 Å rms from the pure cubic phase, with 11 atoms over 0.7 Å from its sites, and 27% of the way to the monoclinic phase. That end lies at -0.8 meV per formula unit from the polar phase."}}, "r²SCAN+rVV10_structure_of_the_polar_phase": {"cell_A": [[10.446, 0.0, 0.0], [0.0, 10.199, 0.0], [0.0, 0.0, 10.21]], "fractional_positions": {"Gd": "0.0037 0.0003 0.0001; 0.5033 0.4965 0.5042; 0.4934 0.7459 0.7511; 0.7420 0.4974 0.2520", "Hf": "0.0171 0.0076 0.5008; 0.0066 0.2453 0.7374; 0.0157 0.5160 0.4871; 0.9795 0.7507 0.2526; 0.2657 0.2464 0.4877; 0.2678 0.7486 0.4995; 0.4808 0.2413 0.7547; 0.5153 0.5052 0.9978; 0.4867 0.7354 0.2495; 0.7353 0.0146 0.7513; 0.7535 0.2361 0.0072; 0.7703 0.2425 0.5074; 0.7643 0.7338 0.9984", "Zr": "0.9881 0.2341 0.2482; 0.0234 0.5141 0.0117; 0.9836 0.7404 0.7473; 0.2375 0.0068 0.2519; 0.2367 0.0064 0.7491; 0.2422 0.2473 0.9908; 0.2337 0.5139 0.7372; 0.2693 0.7393 0.9993; 0.5127 0.0094 0.0068; 0.5127 0.0085 0.5024; 0.7329 0.0040 0.2563; 0.7385 0.5059 0.7482; 0.7615 0.7411 0.5010", "Ti": "0.2316 0.5343 0.2560; 0.4946 0.2308 0.2550", "O": "0.1350 0.1450 0.1276; 0.1180 0.1488 0.3774; 0.1386 0.1438 0.6214; 0.1184 0.1378 0.8688; 0.1758 0.4030 0.1266; 0.1757 0.4142 0.3903; 0.0847 0.3970 0.6326; 0.1119 0.3768 0.8794; 0.1288 0.6468 0.1317; 0.1191 0.6502 0.3698; 0.1291 0.6453 0.6191; 0.1241 0.6353 0.8751; 0.0684 0.9131 0.1948; 0.1831 0.9145 0.4312; 0.0648 0.9088 0.6764; 0.1864 0.8962 0.9190; 0.3831 0.1416 0.1320; 0.3664 0.1005 0.3790; 0.3844 0.1203 0.6237; 0.3639 0.1037 0.8797; 0.4102 0.3380 0.3741; 0.3326 0.3567 0.6475; 0.4031 0.3486 0.9225; 0.3792 0.5913 0.1318; 0.3564 0.6157 0.3679; 0.3664 0.6143 0.6256; 0.3661 0.5981 0.8803; 0.3176 0.8414 0.1802; 0.4371 0.8385 0.4298; 0.3185 0.8556 0.6642; 0.4364 0.8385 0.9492; 0.6343 0.1356 0.1289; 0.6116 0.1458 0.3734; 0.6389 0.1572 0.6279; 0.6108 0.1454 0.8796; 0.5604 0.3766 0.1646; 0.6793 0.3931 0.4361; 0.5727 0.4051 0.7042; 0.6848 0.4031 0.9370; 0.6224 0.6407 0.1213; 0.6194 0.6507 0.3725; 0.6427 0.6370 0.6246; 0.6301 0.6342 0.8808; 0.5633 0.9108 0.1872; 0.6850 0.9166 0.4361; 0.5716 0.9335 0.6811; 0.6874 0.9141 0.9308; 0.8701 0.1154 0.1386; 0.8715 0.1151 0.3800; 0.8904 0.1045 0.6297; 0.8650 0.1481 0.8738; 0.8988 0.3598 0.1010; 0.9218 0.3626 0.3881; 0.8389 0.3456 0.6733; 0.8888 0.6195 0.1233; 0.8722 0.6190 0.3781; 0.8876 0.6067 0.6231; 0.8773 0.5798 0.8779; 0.8161 0.8459 0.1714; 0.9293 0.8496 0.4266; 0.8142 0.8428 0.6827; 0.9261 0.8188 0.9214"}}, "notes_on_the_results": {"doubts": ["The cell that is listed as the polar phase is strongly distorted, and lies 26% of the way to the antipolar phase. The other energies count from it.", "The cell that is listed as tetragonal is so only on average. It has distorted with the cell's own period, and only 67% of the Hf and Zr that could have eight bonds keep them. An undistorted tetragonal phase would lie higher."]}, "run_times": ["one phase's search with PET-MAD, and its r²SCAN+rVV10 relaxations in our DFT code, 20 runs (94 atoms): 947 to 6,627 s each on 8 vCPUs (AMD EPYC, AMD EPYC 9755, Intel Xeon).", "tighter r²SCAN+rVV10 relaxations of the phases in our DFT code, 12 runs (94 atoms): 55 to 452 s each on 8 vCPUs (AMD EPYC, Intel Xeon).", "r²SCAN+rVV10 single points in our DFT code, with a search for lower electronic states and Bader charges (94 atoms): 1,622 s on 8 vCPUs (Intel Xeon).", "the phases, bands and saddle relaxed again in r²SCAN, in our DFT code, with steps from PET-MAD (94 atoms): 1,043 s on 8 vCPUs (Intel Xeon).", "tighter r²SCAN relaxations of the phases in our DFT code (94 atoms): 295 s on 8 vCPUs (AMD EPYC).", "r²SCAN single points in our DFT code, with a search for lower electronic states (94 atoms): 574 s on 8 vCPUs (Intel Xeon).", "the phases, bands and saddle relaxed again in PBEsol, in our DFT code, with steps from PET-MAD (94 atoms): 1,316 s on 8 vCPUs (Intel Xeon).", "tighter PBEsol relaxations of the phases in our DFT code (94 atoms): 232 s on 8 vCPUs (Intel Xeon).", "PBEsol single points in our DFT code, with a search for lower electronic states (94 atoms): 273 s on 8 vCPUs (AMD EPYC).", "the phases, bands and saddle relaxed again in LDA, in our DFT code, with steps from PET-MAD (94 atoms): 799 s on 8 vCPUs (Intel Xeon).", "tighter LDA relaxations of the phases in our DFT code (94 atoms): 317 s on 8 vCPUs (Intel Xeon).", "LDA single points in our DFT code, with a search for lower electronic states (94 atoms): 617 s on 8 vCPUs (Intel Xeon).", "HSE06 single points in our DFT code, with a search for lower electronic states (94 atoms): 4,065 s on 16 vCPUs (Intel Xeon).", "r²SCAN+rVV10 single points in our DFT code, with a search for lower electronic states, 2 runs (94 atoms): 215 to 358 s each on 8 vCPUs (Intel Xeon)."]}